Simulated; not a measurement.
{"formula": "Ba6Mg7F26", "space_group": "Immm", "property": "refractive index and optical absorption", "method": {"name": "r²SCAN by independent particles, moved to HSE06's gap, without excitons, local fields, phonons or spin–orbit coupling", "program": "dft", "known_error": "In our tests on 54 crystals with direct gaps over 1.2 eV, it missed the refractive index measured below the gap by 3% on average, while Abbe numbers were about a quarter too high, and absorption near the edge was often only half the measured."}, "notes": ["The onsets rest on HSE06's gap, which is too narrow in such halides, and leave out excitons, which lower a real edge and so take back part of that error. In our tests on five, that gap lay from 1.5 eV under the measured edge of absorption to 0.3 above it.", "The remaining notes are on the crystal's structure and ground state.", "The gap of a halide in r²SCAN is typically 25 to 35% too narrow, by our tests."], "values": {"refractive_index_at_long_wavelengths": 1.49, "electronic_permittivity": 2.22, "refractive_index_at_589_nm": 1.5, "birefringence_at_long_wavelengths": 0.005, "birefringence_at_589_nm": 0.005, "abbe_number": 100, "onset_of_direct_absorption_at_1_per_μm_eV": 9.51, "onset_above_band_gap_eV": 0.19, "onset_of_direct_absorption_at_10_per_μm_eV": 10.32, "direct_absorption_at_589_nm_per_μm": 0, "efficiency_of_an_ideal_solar_cell_0.5_μm_thick_by_direct_absorption_percent": 0.0}, "structure": {"cell": {"a": 5.834, "b": 12.132, "c": 15.038}, "sites": [["Ba", "4i", 0, 0, 0.1468], ["Ba", "8l", 0, 0.2395, 0.351], ["Mg", "2b", 0, 0.5, 0.5], ["Mg", "4f", 0.2532, 0.5, 0], ["Mg", "4g", 0, 0.2323, 0], ["Mg", "4j", 0.5, 0, 0.2789], ["F", "4i", 0, 0, 0.4113], ["F", "4j", 0.5, 0, 0.1303], ["F", "4j", 0.5, 0, 0.4108], ["F", "8l", 0, 0.2193, 0.1274], ["F", "8n", 0.2507, 0.1123, 0], ["F", "8n", 0.2562, 0.3367, 0], ["F", "16o", 0.2322, 0.3865, 0.2421]], "relaxed_in": "r²SCAN", "starting_structure": "a calculated one from the Materials Project"}, "ground_state": {"method": "r²SCAN", "program": "dft", "energy_above_hull_meV_per_atom": 1, "magnetic_order": "none"}, "notes_on_the_results": {"notes": ["Every transition is moved up by 1.25 eV, which makes the least direct gap 9.32 eV, as in HSE06. That is also its band gap.", "The transition across r²SCAN's least direct gap, at Γ, is allowed: its Kane energy 2|p|²/m is 1.24 eV, as a mean over polarisations (0.00 along a, 3.7 along b and 0.00 along c).", "Some polarisation reaches 1 per μm at 9.35 eV, and at 9.59 eV all of them do, a spread of 0.24 eV. By axis, it is first reached at 9.53 eV along a, 9.35 eV along b and 9.59 eV along c.", "Up to 16 eV, the mean ε₂, smoothed, has a peak of 2.9 at 12.2 eV."]}, "run_times": {"this_property": ["HSE06 single point with band energies (39 atoms, 16 k-points, bands at 4 k-points): 44 s on 16 vCPUs (AMD EPYC).", "r²SCAN single point with independent-particle optics, 2 runs (39 atoms, 45 k-points): 19 s (1 k-point for the optics, 123 empty bands) and 10 min (169 empty bands) on 16 vCPUs (AMD EPYC).", "Together these used 3.1 vCPU-hours."]}}